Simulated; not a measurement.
{"formula": "RbCuC2", "space_group": "P4_2/mmc", "property": "relaxed structure and formation energy", "method": {"name": "r²SCAN", "program": "dft", "known_error": "On alloys and other crystals with few anions or none in our tests, it missed measured formation enthalpies by 0.05 eV per atom and volumes by 1.5% on average. Its competing phases and elements may have used any of our builds. Put on one zero, their energies agreed within 0.13 meV per atom in nine of ten, but about one magnetic run in fifty ended in another state."}, "notes": ["A learned potential took the relaxation's first steps, and DFT finished it. No distortion of lower symmetry was looked for, except any that an order of spins or orbitals brings, so the crystal may be unstable against one.", "The hull is built from a list of measured and predicted phases of these elements, in the same method. Most of those were relaxed by a learned potential and then loosely by DFT, which in a few left the potential's cell as it was.", "In our tests the cohesive energies of 22 transition metals missed by 0.4 eV per atom on average, and a compound carries its elements' errors in proportion.", "The formation energy is relative to bcc Rb, fcc Cu and graphite.", "In an intermetallic compound, boride, carbide or silicide of a transition metal, the gap in r²SCAN can be too wide as well as too narrow."], "values": {"formation_energy_eV_per_atom": 0.23, "energy_above_hull_meV_per_atom": 264, "cohesive_energy_eV_per_atom": 4.74, "band_gap_eV": 2.02, "gap_is_direct": true, "least_direct_gap_eV": 2.02, "density_g_per_cm3": 2.88, "volume_Å3_per_atom": 24.93, "magnetic_order": "none", "dimensions_of_bonding": 3, "is_polar": false, "nearest_neighbours_Å": {"C–C": 1.25, "Cu–C": 1.82, "Rb–C": 3.27}, "neighbours": {"Rb": "8 C at 3.27 Å", "Cu": "2 C at 1.82 Å (180° apart)", "C": "1 C at 1.25 Å, 1 Cu at 1.82 Å (C–C–Cu 180°) and 4 Rb at 3.27 Å"}, "lowest_mixture_of_other_formulas": [{"formula": "RbC8", "space_group": "Fddd", "share_of_atoms": 0.562, "formation_energy_eV_per_atom": -0.06, "structure_is_from": "the Materials Project"}, {"formula": "Cu", "share_of_atoms": 0.25}, {"formula": "Rb", "share_of_atoms": 0.188}], "energy_above_that_mixture_meV_per_atom": 264}, "measured": ["Measured at an unlisted temperature: a = 4.926 Å and c = 8.285 Å (Cremer et al., Solid State Sciences 4, 247, 2002; COD 1536170). The relaxed volume is 0.8% smaller. In the measured cell, the relaxed fractional coordinates put every atom within 0.03 Å of its measured place. One C atom's nearest C in the measured crystal lies at 1.20 Å, and in the relaxed one those two lie 1.25 Å apart. Either the calculation or the measurement may be at fault, since published coordinates are often much less sure than the cell.", "Measured: volume 25.13 Å³/atom (diffraction)."], "structure": {"cell": {"a": 4.892, "c": 8.334}, "sites": [["Rb", "2e", 0, 0, 0.25], ["Cu", "2b", 0.5, 0.5, 0], ["C", "4k", 0.1274, 0.5, 0.5]], "relaxed_in": "r²SCAN", "before_relaxation": {"source": "a measured one from the Crystallography Open Database", "space_group": "P4_2/mmc", "cell": {"a": 4.926, "c": 8.285}, "sites": [["Rb", "2e", 0, 0, 0.25], ["Cu", "2b", 0.5, 0.5, 0], ["C", "4k", 0.1219, 0.5, 0.5]]}}, "notes_on_the_results": {"notes": ["Another structure of this formula, a measured one (COD 1536174) in space group P4/mmm, lies 7 meV per atom above the crystal.", "The relaxed crystal is itself among the listed phases, one from the Materials Project, and the Materials Project or the COD lists a sample in its space group.", "No moments survive from a start with parallel spins.", "The band gap is direct, at M."]}, "run_times": {"relaxation_and_ground_state": ["r²SCAN single point, 2 runs (8 atoms): 4 s (75 k-points, spin-polarised) and 13 s (192 k-points) on 4 vCPUs (AMD EPYC).", "r²SCAN relaxation (8 atoms, 75 k-points, 5 steps): 5 s on 4 vCPUs (Intel Xeon 6975P-C).", "r²SCAN single point with band energies, 2 runs (8 atoms, 75 k-points): 6 s (bands at 11 k-points) and 23 s (bands at 58 k-points) on 4 vCPUs (Intel Xeon).", "Together these used 3.4 vCPU-minutes."]}}